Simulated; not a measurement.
{"formula": "SrAgCuSe2", "space_group": "C2/m", "property": "band gap", "method": {"name": "HSE06, without phonons or spin–orbit coupling, but for the values that name the coupling", "program": "dft", "known_error": "In our tests on 80 compounds of Cu or Ag, HSE06 missed the measured gap by 0.35 eV on average, and was usually too narrow."}, "caution": "The crystal's structure or ground state is in some doubt; see the notes after the results.", "values": {"band_gap_eV": 1.29, "gap_type": "direct", "valence_top_at": "Γ", "conduction_bottom_at": "Γ", "least_direct_gap_eV": 1.29, "band_gap_with_spin_orbit_eV": 1.27}, "structure": {"cell": {"a": 12.372, "b": 4.167, "c": 10.07, "beta": 118.92}, "sites": [["Ag", "4i", 0.0823, 0, 0.4239], ["Sr", "4i", 0.3226, 0, 0.8406], ["Cu", "4i", 0.4236, 0, 0.2472], ["Se", "4i", 0.0738, 0, 0.8778], ["Se", "4i", 0.3186, 0, 0.3934]], "relaxed_in": "r²SCAN", "starting_structure": "a calculated one from the Alexandria database"}, "ground_state": {"method": "r²SCAN", "program": "dft", "energy_above_hull_meV_per_atom": 94, "band_gap_eV": 0.76, "magnetic_order": "none"}, "notes_on_the_results": {"notes": ["The gap with spin–orbit coupling is HSE06's, less the 0.02 eV that the coupling takes from the gap in r²SCAN on this structure.", "The remaining notes are on the crystal's structure and ground state.", "The crystal's relaxation moved far from the starting structure."]}, "run_times": {"this_property": ["HSE06 single point with band energies (10 atoms, 81 k-points, bands at 3 k-points): 31 s on 16 vCPUs (AMD EPYC).", "r²SCAN+SOC single point with band energies (10 atoms, 81 k-points, with a search for the band edges over many further k-points): 19 s on 16 vCPUs (AMD EPYC).", "Together these used 13 vCPU-minutes.", "Of these, the runs added for a study of the band edges with spin–orbit coupling (methods run: r²SCAN+SOC) used 5.1 vCPU-minutes.", "A calculation may also rest on runs that weren't added for it."]}}